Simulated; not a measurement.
{"formula": "Mg6MnO8", "space_group": "Fm-3m", "property": "band gap", "method": {"name": "HSE06, without phonons or spin–orbit coupling", "program": "dft", "known_error": "In our tests on 44 magnetic insulators of 3d metals, HSE06 missed the measured gap, mostly an edge of absorption, by 0.7 eV on average, and was usually too wide."}, "notes": ["Whether the gap is direct is judged in the zone of the magnetic cell, which is twice as large as the crystal's primitive cell and folds its bands.", "Excitations within a partly filled d shell can absorb light far below this gap.", "The remaining notes are on the crystal's structure and ground state.", "r²SCAN+U can choose the wrong magnetic order, or give one to a crystal that really has none."], "structure": {"cell": {"a": 8.367}, "sites": [["Mg", "24d", 0, 0.25, 0.25], ["Mn", "4a", 0, 0, 0], ["O", "8c", 0.25, 0.25, 0.25], ["O", "24e", 0.2287, 0, 0]], "relaxed_in": "r²SCAN+U (U = 1.7 eV on Mn)", "starting_structure": "a calculated one from the Open Quantum Materials Database"}, "values": {"band_gap_eV": 4.52, "gap_type": "indirect", "least_direct_gap_eV": 4.66, "sizes_of_the_largest_moments_within_atomic_spheres_μB": {"Mn": 2.67}}, "ground_state": {"method": "r²SCAN+U", "program": "dft", "energy_above_hull_meV_per_atom": 0, "band_gap_eV": 3.38, "magnetic_order": "antiferromagnetic"}, "run_times": {"this_property": ["HSE06 single point with band energies (30 atoms, 25 k-points, bands at 2 k-points, spin-polarised): 1.9 min on 16 vCPUs (AMD EPYC)."]}}